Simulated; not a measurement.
{"formula": "K3Nb(O2)4", "space_group": "I-42m", "property": "large polarons", "method": {"name": "r²SCAN, by Fröhlich's model and Feynman's solution of it, from the band masses, the Born charges and the vibrations at Γ", "program": "dft", "known_error": "In our tests on six simple semiconductors and halides, the electrons' coupling lay within 20% of the value that follows from measurements in five (listed by Devreese, arXiv:cond-mat/0004497) and was half of it in CuCl (whose measured phonon we took from memory), and holes, edges of d or f bands and compounds of Pb, Bi or Po weren't tested."}, "notes": ["Masses are in electron masses, at the polar phonons' energy from each band edge, and α is the Fröhlich coupling. The model leaves out short-range forces, which can trap a carrier whatever its α.", "Here k is in the reciprocal vectors of the cell that is given.", "The remaining notes are on the crystal's structure and ground state.", "In a wide-gap oxide of Ti, V, Nb, Ta, Mo or W, the gap in r²SCAN is typically 0 to 15% below the measured edge of absorption, by our tests."], "caution": "Some of these results are doubtful; see the notes after them.", "values": {"electron_frohlich_coupling": 10.8, "electron_polaron_binding_meV": null, "electron_polaron_mass_m_e": null, "hole_frohlich_coupling": 13.5, "hole_polaron_binding_meV": null, "hole_polaron_mass_m_e": null, "mean_longitudinal_polar_phonon_meV": 27}, "structure": {"cell": {"a": 6.814, "c": 7.749}, "sites": [["K", "2a", 0, 0, 0], ["K", "4d", 0, 0.5, 0.25], ["Nb", "2b", 0, 0, 0.5], ["O", "8i", 0.1402, 0.1402, 0.309], ["O", "8i", 0.2127, 0.2127, 0.478]], "relaxed_in": "r²SCAN", "starting_structure": "a calculated one from the Materials Project"}, "ground_state": {"method": "r²SCAN", "program": "dft", "energy_above_hull_meV_per_atom": 95, "magnetic_order": "none"}, "notes_on_the_results": {"notes": ["ε∞ is 2.67 and ε₀ is 10.4, and 1/ε∞ − 1/ε₀, as a mean over directions, is 0.268. The longitudinal polar modes that screen most lie between 8 and 75 meV. One mean stands for them only roughly.", "Electrons, at the zone-boundary point k = (0, 0, 1): the conductivity mass is 2.6, and α uses ⟨√m⟩² = 2.7. Summed over the polar modes, α is 10.80, and with a mean phonon of 27 meV the length √(ħ/2mω) is 7.3 Å. The polaron is bound by 409 meV, and its mass is 440. The polaron's binding and mass count as no value, since so strongly coupled a carrier may well trap itself and hop, which a large polaron's model doesn't describe.", "Holes, at the zone-boundary point k = (0.5, 0.5, 0): the conductivity mass is 4.0, and α uses ⟨√m⟩² = 4.2. Summed over the polar modes, α is 13.52, and with a mean phonon of 27 meV the length √(ħ/2mω) is 5.8 Å. The polaron is bound by 596 meV, and its mass is 2100. The polaron's binding and mass count as no value, since so strongly coupled a carrier may well trap itself and hop, which a large polaron's model doesn't describe."]}, "run_times": {"this_property": ["r²SCAN DFPT Γ-point phonons, permittivity and Born charges with their ground state (12 atoms, 75 k-points, further k-points of its own for the field's response): 23 s on 16 vCPUs (AMD EPYC).", "r²SCAN single point with band energies, 2 runs (12 atoms, 75 k-points): 24 s (bands at 42 k-points) and 25 s (bands at 49 k-points) on 4 vCPUs (Intel Xeon).", "Together these used 9.4 vCPU-minutes."]}}